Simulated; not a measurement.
{"formula": "Ca4YPt5", "space_group": "P4/mmm", "property": "electric field gradients and quadrupole couplings", "method": {"name": "r²SCAN", "program": "dft", "known_error": "In our tests on 74 crystals, 83 quadrupole couplings of various elements lay typically 10% from the measured ones, and within 25% four times in five, though small ones can be far off."}, "notes": ["Spin–orbit coupling is left out, which can move the gradients at and beside Pt. In our tests it moved some heavy elements' by next to nothing, and Bi's in Bi₂Se₃ by over half."], "caution": "Some of these results are doubtful; see the notes after them.", "structure": {"cell": {"a": 3.473, "c": 17.381}, "sites": [["Ca", "2g", 0, 0, 0.203], ["Ca", "2g", 0, 0, 0.4009], ["Y", "1a", 0, 0, 0], ["Pt", "1d", 0.5, 0.5, 0.5], ["Pt", "2h", 0.5, 0.5, 0.0937], ["Pt", "2h", 0.5, 0.5, 0.3005]], "relaxed_in": "r²SCAN", "starting_structure": "a calculated one from the Alexandria database"}, "values": {"sites": null}, "ground_state": {"method": "r²SCAN", "program": "dft", "energy_above_hull_meV_per_atom": 33, "magnetic_order": "none"}, "notes_on_the_results": {"notes": ["The gradients are for atoms at rest. Vzz is the tensor's principal value of largest size, in 10²¹ V/m², and η its asymmetry. A site's number counts its element's sites in the structure's order. None is given as a value, since a gradient at Pt didn't settle.", "At Pt1, Vzz = +2.22 along c and η = 0. A coarser mesh of k-points changes it by 12%.", "The gradient at Pt2 didn't settle, since its Vzz of about −0.21 changes by 0.19 on a coarser mesh of k-points.", "At Pt3, Vzz = +2.03 along c and η = 0. A coarser mesh of k-points changes it by 14%.", "By Löwdin's projections, Pt1's d orbitals hold 9.23 electrons, and dxy + dx²−y² − (dxz + dyz)/2 − dz² is +0.01, with z along the axis of Vzz; Pt3's d orbitals hold 9.23 electrons, and dxy + dx²−y² − (dxz + dyz)/2 − dz² is 0.00, with z along the axis of Vzz. These counts move charge from anions to cations, so they compare only between sites with like neighbours, and to about 0.03 electron. A positive imbalance makes Vzz more positive, but uneven p orbitals, which aren't counted, often outweigh it.", "Vzz at other sites: Ca1 −0.09, Ca2 −0.04, Y +1.08.", "At another element's site that isn't called unsure, a coarser mesh of k-points may change the gradient by up to a quarter, or by 0.04 × 10²¹ V/m² where it is small."]}, "run_times": {"this_property": ["r²SCAN single point with electric field gradients, 2 runs (10 atoms, 800 eV cutoff): 25 s (900 k-points) and 46 s (1,944 k-points) on 16 vCPUs (AMD EPYC).", "r²SCAN single point (10 atoms, 392 k-points): 33 s on 4 vCPUs (AMD EPYC).", "Together these used 21 vCPU-minutes."]}}